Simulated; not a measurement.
{"material": "amorphous SiO₂/largely crystalline HfO₂ with an oxide layer of 50% La and 50% Na, at 10.9×10¹⁴ cations/cm²", "family": "thinner and thicker dipole layers between amorphous silica and largely crystalline hafnia", "design": {"dopant": "Na", "codopant": "La", "share": 50, "cations": 12}, "added_cations_1e14_per_cm2": {"La": 5.44, "Na": 5.44}, "method": "Learned potentials made this structure. NEP89 quenched the two films, and PET-MAD relaxed them, and then, with every mass set to 25 u, melted the middle of the stack at 5000 K, held it at 3200 K for 4.5 ps, cooled it to 1400 K in 9 ps and then to 100 K, and relaxed it. r²SCAN at 500 eV (PAW, Γ point, dipole correction) then relaxed it for up to 12 steps, towards 0.12 eV/Å. Atoms tagged 0 stayed where the potentials put them, and those tagged 2 moved as one body. The undoped stacks' and crystalline oxides' values were calculated beforehand in the DFT code, with the same PAW files. A threshold shift is the vacuum step of a blank, which is the same stack with a layer of HfO₂, less this stack's. The blank's layer has as many cations as this one. What HSE06 adds to the blank is taken from a blank with eight. No cell was tested for whether bonds still join the silica to the hafnia.", "check_against_measurements": "At this dose the method failed its check. With La, Al and Y, mean shifts from the blank were 0.37 V off, where predicting no shift gives 0.29, though the three came out in the measured order. From the stack with no layer, which wasn't the check's zero, they were 0.20 V off. The measured values were interpolated or scaled from other doses, and the other elements and quantities are unchecked at this one. Measured with La alone, in other stacks: −55 mV for each 10¹⁴/cm² (Suarez-Segovia et al., IEEE Electron Device Letters), and −0.35 V from a cap of unknown dose (Sato et al., VLSI Symposium 2008). No measured shift was compared for Na.", "limits": "There is no silicon channel, gate metal or fixed charge, and the layer was put at the interface by hand. The potentials have no explicit long-range electrostatics. PET-MAD's energies favour large dipoles more than r²SCAN's do, so it probably exaggerates differences between layers. The slab's free faces can set its gap. The melt's height is fixed by an assumed volume for each oxide, which the added thickness mostly repeats.", "note": "This is one small glass. Its step scatters from glass to glass by 0.6 to 1.2 V, depending on the layer, so only the mean of many is a prediction. A state's shares are as the DFT code divides it among the atoms, and another division would give other shares.", "zero_of_the_shifts": "The blank only adds HfO₂ to HfO₂, which should shift nothing, yet its vacuum step lies 0.41 ± 0.05 V from that of the stack with no layer, for an unknown cause. So the zero of these shifts is unsure by about that much, and those from the blank were mostly more negative than the measured ones.", "threshold_shift_of_all_cells_V": {"mean": -1.613, "standard_error": 0.081, "cells": 126, "mean_from_the_stack_with_no_layer": -1.198}, "r2SCAN": {"vacuum_step_hafnia_less_silica_eV": 0.5, "slab_gap_eV": 3.524, "highest_filled_state_shares": {"Si": 0.0, "O": 0.95, "Hf": 0.04, "Na": 0.0, "La": 0.0}, "lowest_empty_state_shares": {"Si": 0.28, "O": 0.66, "Hf": 0.0, "Na": 0.04, "La": 0.02}, "threshold_shift_V": -2.493, "largest_force_left_eV_per_angstrom": 0.1, "dopants": {"La": {"effective_coordination_number": 5.46, "oxygen_bond_angstrom": 2.42, "share_of_its_oxygens_on_Si": 0.38, "share_of_its_oxygens_on_Hf": 0.66}, "Na": {"effective_coordination_number": 4.47, "oxygen_bond_angstrom": 2.37, "share_of_its_oxygens_on_Si": 0.7, "share_of_its_oxygens_on_Hf": 0.39}}, "Si_O_Si_bridges": 42, "oxygens_on_one_Si": 12, "O_O_bonds": 0}, "structure_from_the_learned_potentials": {"cell_angstrom": [10.5, 10.5, 30.0], "elements": "Si Si Si O O Si O Si O O O O O Si O Si O Si O O O Si O O Si O O O O O Si Si Si O Si Si O Si O O O O Si O Si O O O O O Si Si O O O Si Si O O O Si O O Si O O O O O O O O O O Hf O Hf Hf Hf O O Hf O O O O O O Hf Hf O Hf Hf O O Hf Hf O O Hf Hf Hf O O O Hf O Hf O Hf Hf O O O O O Hf O O Hf O O O O O O O O O O Hf O O O O O Hf O O Hf O O O Hf Na La Na Na La Na O O O O La Na O La O O La O O Na La O O O", "tags": "011111111000010101011101111100100011001111100111110000000001000010010111211122221121122112212122121221212111221211121122111121211211222121222221111111111111111111111111", "positions_angstrom": [[6.223, 4.49, 6.624], [6.143, 4.332, 9.711], [8.49, 2.642, 10.54], [2.761, 5.216, 14.617], [9.098, 7.831, 13.23], [0.936, 5.765, 10.741], [0.949, 5.02, 9.313], [9.201, 7.659, 11.659], [9.93, 6.212, 11.276], [4.187, 0.811, 5.973], [7.568, 8.087, 6.075], [6.368, 3.982, 8.152], [7.666, 4.291, 5.876], [3.976, 8.638, 12.117], [9.73, 7.758, 7.556], [4.509, 2.324, 11.391], [4.166, 2.169, 8.167], [7.052, 0.94, 12.192], [9.373, 4.705, 7.81], [8.427, 1.866, 11.99], [2.142, 1.998, 15.774], [0.58, 2.033, 15.244], [4.89, 8.663, 6.428], [3.366, 10.074, 16.963], [5.523, 10.268, 14.449], [5.879, 5.883, 10.068], [7.756, 7.647, 10.85], [7.036, 10.434, 10.916], [3.679, 10.112, 8.267], [10.27, 10.38, 7.284], [7.487, 0.157, 9.346], [9.988, 9.17, 8.297], [6.169, 7.696, 6.884], [6.127, 0.39, 8.449], [6.314, 7.451, 10.105], [3.945, 6.331, 14.363], [9.416, 6.224, 5.526], [9.2, 7.764, 6.021], [9.948, 3.251, 10.251], [1.562, 4.94, 11.925], [2.613, 9.238, 11.341], [10.37, 8.747, 11.161], [1.355, 8.613, 10.461], [8.571, 9.499, 8.974], [10.389, 3.931, 8.823], [5.096, 8.157, 10.992], [8.231, 1.6, 9.342], [7.464, 3.87, 10.532], [1.831, 7.073, 10.433], [4.55, 9.786, 13.13], [9.216, 4.729, 6.18], [3.746, 9.859, 6.647], [6.428, 7.874, 8.507], [5.076, 3.48, 6.018], [2.205, 9.547, 6.106], [0.645, 10.102, 5.95], [0.906, 2.618, 6.281], [0.977, 9.071, 8.918], [0.717, 1.18, 5.478], [4.877, 3.583, 10.383], [3.995, 2.358, 6.547], [5.842, 6.102, 6.586], [2.51, 2.918, 6.155], [4.596, 0.791, 8.93], [4.336, 0.97, 10.484], [0.59, 2.769, 7.901], [10.373, 3.712, 5.604], [0.281, 0.547, 14.546], [10.183, 8.895, 5.255], [4.806, 1.02, 15.148], [5.888, 2.036, 12.214], [5.281, 5.604, 13.893], [9.732, 4.549, 22.923], [8.978, 5.799, 15.368], [7.495, 6.11, 19.341], [0.77, 5.014, 17.668], [0.983, 0.414, 23.216], [6.232, 8.322, 24.312], [2.728, 3.075, 24.315], [6.232, 9.796, 22.923], [4.816, 0.213, 21.116], [9.573, 1.064, 20.592], [6.231, 1.823, 22.73], [0.282, 2.282, 19.622], [2.215, 3.956, 20.062], [4.48, 1.779, 24.688], [0.982, 1.784, 24.688], [4.546, 8.176, 20.118], [6.067, 1.486, 20.097], [9.731, 3.077, 24.315], [2.733, 9.799, 22.929], [10.131, 7.883, 20.734], [6.228, 3.074, 24.314], [5.983, 9.058, 15.368], [0.982, 7.032, 24.688], [9.735, 8.326, 24.317], [3.756, 1.56, 17.097], [2.732, 1.826, 22.729], [4.246, 5.66, 21.057], [4.481, 0.412, 23.214], [4.479, 5.66, 23.208], [8.245, 9.146, 18.288], [6.235, 7.072, 22.726], [1.062, 6.75, 15.869], [7.977, 1.779, 24.686], [9.896, 6.41, 17.021], [7.708, 0.227, 21.198], [2.354, 2.048, 20.513], [7.982, 7.029, 24.682], [0.981, 5.665, 23.212], [6.132, 9.041, 20.922], [0.978, 4.226, 24.741], [8.2, 5.431, 21.036], [3.599, 3.888, 17.374], [3.335, 2.707, 12.32], [4.48, 4.22, 24.736], [2.506, 5.528, 16.84], [0.914, 6.169, 21.087], [9.738, 1.828, 22.731], [2.732, 8.324, 24.315], [2.808, 1.285, 18.809], [9.698, 9.803, 19.587], [8.526, 4.978, 18.011], [7.803, 8.038, 20.356], [7.98, 4.221, 24.737], [6.406, 9.948, 19.106], [9.734, 9.798, 22.928], [4.531, 2.784, 20.445], [9.669, 6.962, 19.071], [6.231, 4.546, 22.923], [2.849, 7.128, 20.554], [8.055, 0.054, 16.933], [4.483, 7.027, 24.681], [2.73, 7.076, 22.728], [9.742, 7.078, 22.729], [4.084, 6.866, 15.919], [7.98, 5.661, 23.21], [9.603, 8.442, 16.857], [2.728, 4.548, 22.926], [7.981, 0.41, 23.215], [4.484, 9.469, 24.74], [7.98, 9.47, 24.74], [0.984, 9.474, 24.745], [4.163, 4.457, 19.42], [2.47, 10.298, 14.799], [9.004, 9.6, 14.992], [1.384, 10.026, 18.526], [1.184, 2.674, 12.105], [7.89, 2.445, 17.345], [3.821, 5.148, 11.791], [1.015, 0.583, 21.204], [3.098, 6.379, 18.612], [7.126, 7.511, 17.745], [0.349, 3.235, 14.116], [10.352, 4.47, 19.786], [3.97, 3.14, 14.411], [7.01, 0.209, 13.629], [6.66, 5.601, 15.905], [8.005, 2.257, 19.764], [9.908, 2.269, 16.319], [0.393, 5.594, 13.943], [6.903, 3.518, 15.614], [3.502, 7.402, 13.123], [8.538, 3.014, 14.194], [4.823, 8.549, 17.573], [5.545, 1.794, 18.136], [1.437, 8.515, 20.257], [5.877, 5.179, 18.663]]}, "structure_after_r2SCAN": {"cell_angstrom": [10.5, 10.5, 30.0], "elements": "Si Si Si O O Si O Si O O O O O Si O Si O Si O O O Si O O Si O O O O O Si Si Si O Si Si O Si O O O O Si O Si O O O O O Si Si O O O Si Si O O O Si O O Si O O O O O O O O O O Hf O Hf Hf Hf O O Hf O O O O O O Hf Hf O Hf Hf O O Hf Hf O O Hf Hf Hf O O O Hf O Hf O Hf Hf O O O O O Hf O O Hf O O O O O O O O O O Hf O O O O O Hf O O Hf O O O Hf Na La Na Na La Na O O O O La Na O La O O La O O Na La O O O", "tags": "011111111000010101011101111100100011001111100111110000000001000010010111211122221121122112212122121221212111221211121122111121211211222121222221111111111111111111111111", "positions_angstrom": [[6.223, 4.49, 6.624], [6.175, 4.307, 9.723], [8.521, 2.618, 10.543], [2.75, 5.103, 14.398], [9.121, 7.786, 13.193], [0.966, 5.758, 10.63], [0.955, 5.058, 9.183], [9.208, 7.637, 11.625], [9.964, 6.21, 11.184], [4.187, 0.811, 5.973], [7.568, 8.087, 6.075], [6.368, 3.982, 8.152], [7.666, 4.291, 5.876], [3.959, 8.598, 12.046], [9.73, 7.758, 7.556], [4.556, 2.282, 11.411], [4.166, 2.169, 8.167], [7.091, 0.892, 12.194], [9.373, 4.705, 7.81], [8.46, 1.818, 11.973], [1.916, 1.87, 15.655], [0.489, 1.893, 14.861], [4.89, 8.663, 6.428], [3.18, 9.903, 16.587], [5.515, 10.134, 14.367], [5.896, 5.854, 10.044], [7.76, 7.616, 10.824], [7.046, 10.408, 10.901], [3.679, 10.112, 8.267], [10.27, 10.38, 7.284], [7.489, 0.159, 9.344], [9.988, 9.17, 8.297], [6.169, 7.696, 6.884], [6.127, 0.39, 8.449], [6.316, 7.42, 10.095], [3.9, 6.246, 14.199], [9.416, 6.224, 5.526], [9.2, 7.764, 6.021], [9.974, 3.246, 10.241], [1.591, 4.838, 11.732], [2.612, 9.25, 11.292], [10.359, 8.737, 11.119], [1.354, 8.612, 10.45], [8.571, 9.499, 8.974], [10.389, 3.931, 8.823], [5.074, 8.116, 10.927], [8.241, 1.598, 9.327], [7.509, 3.859, 10.526], [1.851, 7.081, 10.384], [4.571, 9.752, 13.009], [9.216, 4.729, 6.18], [3.746, 9.859, 6.647], [6.428, 7.874, 8.507], [5.076, 3.48, 6.018], [2.205, 9.547, 6.106], [0.645, 10.102, 5.95], [0.906, 2.618, 6.281], [0.977, 9.071, 8.918], [0.717, 1.18, 5.478], [4.929, 3.521, 10.378], [3.995, 2.358, 6.547], [5.842, 6.102, 6.586], [2.51, 2.918, 6.155], [4.596, 0.791, 8.93], [4.345, 0.951, 10.484], [0.59, 2.769, 7.901], [10.373, 3.712, 5.604], [0.473, 0.526, 13.927], [10.183, 8.895, 5.255], [4.817, 0.919, 15.032], [5.941, 2.001, 12.219], [5.236, 5.6, 13.608], [9.57, 4.276, 22.645], [9.008, 5.499, 15.08], [7.357, 5.83, 19.064], [0.669, 4.723, 17.363], [0.82, 0.141, 22.938], [6.069, 8.05, 24.035], [2.565, 2.803, 24.037], [6.069, 9.523, 22.646], [4.664, -0.064, 20.852], [9.409, 0.789, 20.292], [6.069, 1.551, 22.452], [0.132, 1.983, 19.302], [2.062, 3.663, 19.796], [4.317, 1.506, 24.41], [0.819, 1.511, 24.41], [4.358, 7.926, 19.9], [5.92, 1.223, 19.858], [9.569, 2.805, 24.038], [2.57, 9.526, 22.652], [9.957, 7.604, 20.457], [6.066, 2.802, 24.037], [5.848, 8.861, 15.234], [0.819, 6.759, 24.411], [9.572, 8.054, 24.039], [3.566, 1.391, 16.861], [2.57, 1.554, 22.452], [4.079, 5.396, 20.802], [4.319, 0.14, 22.937], [4.317, 5.388, 22.931], [8.037, 8.906, 18.02], [6.072, 6.8, 22.448], [1.04, 6.622, 15.731], [7.815, 1.507, 24.408], [9.846, 6.186, 16.766], [7.542, -0.029, 20.915], [2.207, 1.764, 20.258], [7.82, 6.757, 24.404], [0.818, 5.393, 22.934], [5.973, 8.759, 20.67], [0.815, 3.954, 24.464], [8.076, 5.175, 20.753], [3.483, 3.62, 17.158], [3.414, 2.676, 12.372], [4.318, 3.948, 24.458], [2.434, 5.258, 16.616], [0.75, 5.892, 20.81], [9.575, 1.556, 22.454], [2.57, 8.052, 24.037], [2.708, 0.971, 18.586], [9.518, 9.522, 19.304], [8.401, 4.754, 17.679], [7.658, 7.776, 20.082], [7.817, 3.949, 24.46], [6.213, 9.682, 18.85], [9.572, 9.526, 22.65], [4.371, 2.502, 20.235], [9.533, 6.69, 18.78], [6.068, 4.273, 22.645], [2.674, 6.854, 20.303], [7.914, -0.092, 16.775], [4.32, 6.755, 24.404], [2.568, 6.803, 22.45], [9.58, 6.805, 22.451], [4.095, 6.638, 15.777], [7.818, 5.388, 22.933], [9.35, 8.194, 16.556], [2.566, 4.276, 22.649], [7.819, 0.138, 22.937], [4.321, 9.196, 24.462], [7.818, 9.198, 24.463], [0.821, 9.202, 24.467], [4.036, 4.17, 19.209], [2.578, 10.405, 14.354], [9.163, 9.791, 14.888], [1.213, 9.798, 18.297], [1.271, 2.545, 12.062], [7.578, 2.303, 17.049], [3.8, 5.027, 11.749], [0.84, 0.31, 20.923], [2.976, 6.104, 18.374], [6.859, 7.264, 17.545], [0.306, 3.25, 13.95], [10.213, 4.184, 19.498], [4.638, 3.155, 14.317], [7.022, 0.097, 13.594], [6.676, 5.698, 15.569], [7.851, 1.993, 19.441], [9.578, 1.727, 15.677], [0.432, 5.568, 13.733], [6.664, 3.537, 15.356], [3.418, 7.394, 13.046], [8.531, 3.254, 14.126], [4.563, 8.395, 17.399], [5.394, 1.582, 17.901], [1.264, 8.234, 19.957], [5.795, 4.787, 18.497]]}, "run_times": ["melt and quench of 2 cells with the learned potential PET-MAD, 64 runs (168 atoms): 3,001 to 10,819 s each on 4 vCPUs (AMD EPYC, Intel Xeon).", "r²SCAN relaxation, 126 runs (168 atoms): 140 to 1,086 s each on 16 vCPUs (AMD EPYC, Intel Xeon).", "HSE06 single point, 4 runs (168 atoms): 629 to 934 s each on 16 vCPUs (AMD EPYC, Intel Xeon)."]}